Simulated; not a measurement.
{"formula": "Cd3SiO5", "space_group": "P4/nmm", "property": "point defect", "of": {"defect": "interstitial Si"}, "method": {"name": "r²SCAN supercell at one k-point, searched from several starting structures in PBEsol, relaxed in VASP, given its energies by single points in our DFT code, corrected for its size, and set against HSE06's band edges", "program": "VASP 6.6.1 for the supercells' structures, with our DFT code for their energies, our DFT code for the band edges and the permittivity, and pydefect 0.10.1 for the correction", "known_error": "This sort of defect wasn't checked systematically, but donors' levels deeper than 0.1 eV were 0.4 eV from measured ones on average, and anion vacancies' 0.6 eV; formation energies were 0.5 eV off for Schottky and Frenkel pairs, nearly all in halides, and a like calculation of neutral oxygen vacancies was 0.8 eV off. All those tests but the oxygen vacancies' had VASP's energies for the supercells, and not our DFT code's. The cells weren't relaxed again in our DFT code, which would usually change the energies only slightly."}, "notes": ["Charges from +4 to 0 were calculated, in a supercell of 72 atoms whose images lie 10.0 Å apart. There, at one mean-value k-point, away from Γ, VASP relaxed 20 defect structures with PBEsol, and then, with r²SCAN, the best at each charge that the defect held. A relaxation stops, often at its first step in the second functional, once it is predicted to gain under 4 meV more in the first or 8 meV in the second, and that gain is counted. One that runs out of steps may have up to 50 meV left. The size correction (after Kumagai and Oba) uses a static permittivity of 9.4 to 19.2 by axis.", "The remaining notes are on the crystal's structure and ground state.", "The gap of an oxide of Zn, Cd, In or tetravalent Sn in r²SCAN is often half the real one."], "caution": "Some of these results are doubtful; see the notes after them.", "values": {"host_band_gap_eV": 2.52, "stable_charges": [4, 2, 1, 0], "further_charges_may_be_stable": true, "transition_levels": [{"charges": "+4/+2", "above_valence_band_eV": null, "below_conduction_band_eV": null}, {"charges": "+2/+1", "above_valence_band_eV": 2.45, "below_conduction_band_eV": 0.07, "kind": "shallow donor"}, {"charges": "+1/0", "above_valence_band_eV": 2.5, "below_conduction_band_eV": 0.02, "kind": "shallow donor"}], "formation_energy_with_fermi_level_at_valence_band_top_eV": {"+4": null, "+2": -0.32, "+1": 2.13, "0": 4.63}, "formation_energy_with_fermi_level_in_mid_gap_eV": null, "growth_for_these_energies": {"favours_the_defect": "most", "chemical_potentials_from_elements_at_0_K_eV": {"Si": -4.46}, "in_equilibrium_with": ["elemental Cd", "solid CdO from the Materials Project", "solid Cd₂SiO₄ from the Materials Project"]}, "opposite_growth": {"chemical_potentials_from_elements_at_0_K_eV": {"Si": -7.28}, "in_equilibrium_with": ["O₂ gas at 1000 K and 1 bar", "solid CdO from the Materials Project", "solid Cd₂SiO₄ from the Materials Project"], "adds_to_formation_energy_eV": 2.83}}, "structure": {"origin_choice": 2, "cell": {"a": 6.827, "c": 4.997}, "sites": [["Cd", "2c", 0.25, 0.25, 0.4647], ["Cd", "4d", 0, 0, 0], ["Si", "2b", 0.75, 0.25, 0.5], ["O", "2c", 0.25, 0.25, 0.8938], ["O", "8i", 0.25, 0.5607, 0.3008]], "relaxed_in": "r²SCAN", "starting_structure": "a calculated one from the Materials Project"}, "ground_state": {"method": "r²SCAN", "program": "our DFT code", "energy_above_hull_meV_per_atom": 1, "magnetic_order": "none"}, "notes_on_the_results": {"notes": ["Aligned by the mean electrostatic potential, HSE06's valence-band top lies 0.70 eV below r²SCAN's, and its conduction-band bottom 0.27 eV above r²SCAN's, whose gap is 1.54 eV with the supercell's settings. Unless it is said below, a deep level stays put while those edges move, so its depth changes by that edge's shift.", "The formation energies and levels are from single points in our DFT code with r²SCAN, at the same k-point, on the structures that VASP relaxed: the perfect cell's and the defect's at charges of +4, +3, +2, +1 and 0. The elements' energies are our DFT code's too, as the chemical potentials are. The structures, the spins, the orbitals that decide which states count and the band masses are VASP's. So are r²SCAN's own gap and band edges above.", "The level (+4/+2) is where those two charges cross, but the charge +3 may be stable between them, since no state was found that holds its electron, but with a calculated band mass of 0.28 free-electron masses that would be bound too tightly for a hydrogen-like model. The charge of +2 may not be stable at all, since the state at a charge of +3 may lie lower. The level (+2/+1) is shallow: no deeper state of its electron was found by a search that began in PBEsol, and a hydrogen-like model with a calculated band mass of 0.28 free-electron masses binds it by roughly 0.067 eV. The level (+1/0) is shallow: no deeper state of its electron was found by a search that began in PBEsol, and a hydrogen-like model with a calculated band mass of 0.28 free-electron masses binds it by roughly 0.017 eV.", "At a charge of +2, it has 3 O at 1.64 to 1.69 Å, and 2 Cd atoms have moved 0.8 to 1.0 Å away from it. At a charge of +4, it has 6 O at 1.73 to 1.99 Å, and one Cd atom has moved 2.4 Å away from it.", "From its element at 0 K, whatever else that would form, it costs 4.46 eV less.", "No run was made at a negative charge, since the search stops where PBEsol shows no level of the defect's own for more electrons, so such a state isn't ruled out.", "Where this defect's charge is +4, an atom has left its site, or a carrier lies some way off, so the defect has no clear centre. The size correction's point charge is then put at whichever of several places, among the defect's parts, makes the correction largest. One point charge describes so extended a defect only roughly, so that energy and its levels are less sure.", "O₂ is taken as no richer than at 1000 K and 1 bar, and all else is at 0 K. With the Fermi level near enough to the valence-band top its energy may be below zero, and if so it would form until it had pushed the Fermi level back.", "The size correction reaches 2.8 eV, so the energy at a charge of +4 is less sure. Only its likeliest places were calculated, so a lower one may have been missed. At a charge of +4 it has pushed one Cd so far that it may have taken that atom's site, and left that atom as the interstitial. The two may then cost less apart. Only the nearest neighbours are listed, so longer bonds may be left out. HSE06 often makes so wide a gap too narrow, by a few tenths of an eV or, in the widest, by over 2 eV, so levels may lie further from one edge or both than is given, and one just inside the true gap may be missed. The edges' error also passes into the formation energies of charged states, and of those with a shallow or localised carrier.", "At one or more charges, the potentials at the distant atoms, on which the correction for the supercell's size is aligned, disagree among themselves. So that correction is unusually uncertain there, and the values that it's likeliest to spoil aren't given."]}, "run_times": {"this_property": ["Our DFT code, r²SCAN single point (18 atoms, 48 k-points): 8 s on 4 vCPUs (Intel Xeon 6975P-C).", "Our DFT code, HSE06 single point with band energies (18 atoms, 54 k-points, bands at 1 k-point): 34 s on 16 vCPUs (AMD EPYC).", "Our DFT code, r²SCAN single point with band energies (18 atoms, 108 k-points, bands at 4 k-points): 18 s on 4 vCPUs (AMD EPYC).", "Our DFT code, r²SCAN DFPT Γ-point phonons, permittivity and Born charges with their ground state (18 atoms, 72 k-points, further k-points of its own for the field's response): 83 s on 16 vCPUs (AMD EPYC).", "pydefect, finite-size charge corrections, 18 runs: 2 to 3 s each on 4 vCPUs (AMD EPYC), summing to 43 s.", "Our DFT code, r²SCAN single point, 6 runs (1 k-point): from 34 s (72 atoms) to 1.8 min (73 atoms, spin-polarised, charged cell) on 4 vCPUs (Intel Xeon), summing to 6.5 min.", "Its runs, timed or not, include those on the perfect crystal, and any on an element, but not those behind its hull of competing phases."]}}